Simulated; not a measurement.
{"formula": "Cu2HgGeTeS3", "space_group": "Cm", "property": "orbital make-up of the electronic states", "method": {"name": "r²SCAN, with Löwdin's projections of the states", "program": "our DFT code", "known_error": "In our tests on 61 crystals, our DFT code and VASP agreed within 0.05 eV on a centre and 1 point on a share nine times in ten, but another choice of orbitals often changes a share by 10 to 60% of itself, and typically moves a centre by 0.1 eV, or by 0.3 for an early metal's d and 0.7 for a metal's p."}, "notes": ["Our DFT code projects the states on free atoms' orbitals, made orthogonal by Löwdin's method, and our own script averages over energy, so counts and shares are approximate.", "A shell's centre is the mean energy of the middle 80% of its filled states, over all its element's atoms, and its marks are the means around their 10% and 90% points. Its count includes its share of the bonds, so a formally empty shell has one too.", "Energies are from the valence-band top, and states are counted down to −12 eV, or −17 for Hg 5d, Ge 4s, Ge 4p, Te 5s, Te 5p and S 3p. A shell may have gaps between its marks, so its centre is a mean and needn't be a level. Weight in a distant band can pull a mark far out, and the centre too.", "The shares of the highest filled and the lowest empty state are means over any states that are degenerate with them. Those within 0.3 eV can differ, since a flatter band nearby can outweigh that state.", "These states are calculated without spin–orbit coupling, which would split Hg 5d and Te 5p, and could mix or swap the make-up of the band edges.", "The remaining notes are on the crystal's structure and ground state.", "The ground state's two gaps alone don't show whether spin–orbit coupling has inverted the bands.", "r²SCAN puts Cu's and Ag's filled d levels too high, so such a compound's gap is typically 0.6 to 1.1 eV too narrow, and can close."], "caution": "Some of these results are doubtful; see the notes after them.", "structure": {"cell": {"a": 8.054, "b": 8.013, "c": 6.686, "beta": 125.65}, "sites": [["Cu", "4b", 0, 0.223, 0], ["Hg", "2a", 0.4894, 0, 0.4715], ["Ge", "2a", 0.9614, 0, 0.4617], ["Te", "2a", 0.3535, 0, 0.764], ["S", "2a", 0.8818, 0, 0.7364], ["S", "4b", 0.3461, 0.2755, 0.2049]], "relaxed_in": "r²SCAN", "starting_structure": "a calculated one from the Open Quantum Materials Database"}, "values": {"filled_shells": {"Cu 3d": {"electrons_per_atom": 9.8, "centre_eV": -2.02, "lower_mark_eV": -3.8, "upper_mark_eV": -0.9}, "Hg 5d": {"electrons_per_atom": 10.0, "centre_eV": -7.37, "lower_mark_eV": -7.7, "upper_mark_eV": -6.0}, "Ge 4s": {"electrons_per_atom": 1.3, "centre_eV": -10.45, "lower_mark_eV": -15.0, "upper_mark_eV": -5.0}, "Ge 4p": {"electrons_per_atom": 2.2, "centre_eV": null, "lower_mark_eV": null, "upper_mark_eV": -2.2}, "Te 5s": {"electrons_per_atom": 1.8, "centre_eV": -11.7, "lower_mark_eV": -12.2, "upper_mark_eV": -6.1}, "Te 5p": {"electrons_per_atom": 4.5, "centre_eV": -3.14, "lower_mark_eV": -6.3, "upper_mark_eV": -0.6}, "S 3p": {"electrons_per_atom": 4.8, "centre_eV": -4.11, "lower_mark_eV": -6.9, "upper_mark_eV": -1.1}}, "shares_within_0.3_eV_of_the_valence_band_top_percent": {"Cu 3d": 41, "S 3p": 28, "Te 5p": 25, "Ge 4p": 1, "Hg 5d": 1, "the rest": 3}, "shares_within_0.3_eV_of_the_conduction_band_bottom_percent": {"S 3p": 20, "Te 5p": 12, "Ge 4s": 11, "Cu 3d": 10, "Ge 4p": 3, "Te 5s": 1, "the rest": 42}, "shares_of_the_highest_filled_state_percent": {"Cu 3d": 39, "S 3p": 30, "Te 5p": 28, "Hg 5d": 1, "Ge 4p": 1, "the rest": 2}, "shares_of_the_lowest_empty_state_percent": {"Te 5p": 14, "Cu 3d": 13, "S 3p": 13, "Ge 4s": 9, "Te 5s": 3, "Ge 4p": 1, "Hg 5d": 1, "the rest": 47}}, "ground_state": {"method": "r²SCAN", "program": "our DFT code", "energy_above_hull_meV_per_atom": 73, "magnetic_order": "none"}, "notes_on_the_results": {"notes": ["Part of Ge 4p lies far down, among the s bands, which pull its lower mark down to −14.0 eV, and can pull its centre too, which comes out at −6.61 eV, so neither is given as a value.", "The rest of the states lies in shells that aren't named, such as most elements' outer s, or in no orbital, as between the atoms. At the conduction-band bottom it is so large that the named shells are a poor description. Most metals' empty p shells aren't projected on, so their neighbours' counts and shares take in part of that weight."]}, "run_times": {"this_property": ["Our DFT code, r²SCAN single point with density of states (8 atoms, 6×6×6 k-mesh, 1,210-point k-mesh for the density of states): 34 s on 16 vCPUs (AMD EPYC)."]}}